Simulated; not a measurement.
{"formula": "SrZnNpO5", "space_group": "C2/c", "property": "band gap", "method": {"name": "HSE06, without phonons or spin–orbit coupling", "program": "dft", "known_error": "We have no test on such magnets, and in our tests on four magnetic dioxides of actinides HSE06 missed the measured gap by 0.3 eV on average."}, "notes": ["Whether the gap is direct is judged in the zone of the magnetic cell, which is twice as large as the crystal's primitive cell and folds its bands.", "Spin–orbit coupling, which is left out, splits a partly filled f shell, and may change this gap markedly.", "The remaining notes are on the crystal's structure and ground state.", "A partly filled 5f shell has several states in r²SCAN, and a calculation can end in one that is up to 0.1 eV per atom above the lowest, with another gap and another ranking of the magnetic orders.", "The ground state's moments on neptunium are the spins alone, without the orbital moments that spin–orbit coupling brings. The real moments on neptunium, and their order, may be quite different, or they may vanish.", "r²SCAN puts the filled 5f levels of neptunium too high and the empty ones too low, so the real gap may be much wider than r²SCAN's, as it was by 1.5 to 2 eV in our tests of three dioxides.", "r²SCAN can choose the wrong magnetic order, or give one to a crystal that really has none."], "caution": "The crystal's structure or ground state is in some doubt; see the notes after the results.", "structure": {"cell": {"a": 7.09, "b": 9.562, "c": 7.944, "beta": 115.13}, "sites": [["Sr", "4e", 0, 0.3301, 0.25], ["Zn", "4e", 0, 0.6911, 0.25], ["Np", "4a", 0, 0, 0], ["O", "4e", 0, 0.0729, 0.25], ["O", "8f", 0.0983, 0.2012, 0.5967], ["O", "8f", 0.1997, 0.4484, 0.9099]], "relaxed_in": "r²SCAN", "starting_structure": "a calculated one from the Alexandria database"}, "values": {"band_gap_eV": 3.65, "gap_type": "direct", "least_direct_gap_eV": 3.65, "band_gap_with_spin_orbit_eV": null}, "ground_state": {"method": "r²SCAN", "program": "dft", "energy_above_hull_meV_per_atom": 53, "band_gap_eV": 1.95, "band_gap_with_spin_orbit_eV": 1.61, "magnetic_order": "antiferromagnetic"}, "notes_on_the_results": {"notes": ["HSE06 with spin–orbit coupling isn't set up here for magnets. The change that the coupling makes in r²SCAN would leave a gap of 3.31 eV, but what it does to this partly filled shell there needn't hold in HSE06.", "The remaining notes are on the crystal's structure and ground state.", "The ground state's band edges weren't searched for again with spin–orbit coupling, so its gap with that may be too wide."]}, "run_times": {"this_property": ["HSE06 single point with band energies (32 atoms, 20 k-points, bands at 7 k-points, spin-polarised): 26 min on 16 vCPUs (Intel Xeon).", "HSE06 single point with band energies (32 atoms, 20 k-points, bands at 7 k-points, spin-polarised): 11 min on 32 vCPUs (Intel Xeon).", "PBEsol+U single point, 2 runs (32 atoms, 6 k-points, spin-polarised): 32 to 38 s each on 4 vCPUs (Intel Xeon).", "PBEsol+U search for the lowest filling of the orbitals (32 atoms, 6 k-points, spin-polarised, light settings): 35 s on 4 vCPUs (Intel Xeon).", "Together these used 13 vCPU-hours."]}}